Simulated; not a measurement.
{"step": "Al(CH3)3* → Al(CH3)2* + CH3*", "covered_by": "dmap*, 4 in the cell, or 2.4 a nm²", "abbreviations": {"dmap": "1-dimethylamino-2-propoxide, C5H12NO"}, "face": "NiAl(110)", "about": "Part of a network of reactions for the thermal atomic layer deposition of NiAl on itself. The slab was cut from the crystal at rev-vdW-DF2's lattice (a = 2.881 Å), and is 6.2 Å thick, with its lowest 50% of atoms held and Al and Ni outermost. In rev-vdW-DF2 it had the lowest surface energy of 8 endings of 5 low-index faces that aren't polar, each in its smallest cell, at chemical potentials midway between those of the film's equilibria with its two neighbouring solids. In rev-vdW-DF2's tests of this slab with Cl, CO and an adatom, a finer k-mesh than the energies' moved an energy of adsorption by up to 0.02 eV (1.2%), a wider cell (where the site was the same) by 0.01 eV (1.1%), and more held layers by 0.04 eV (2.9%), where the percentages are of those energies' mean size.", "method": "Plane-wave PAW DFT in our DFT code. rev-vdW-DF2 made the structures and vibrations, from starts that learned potentials proposed, and r²SCAN+rVV10, optB88-vdW and RPBE are single points on those structures. optB88-vdW is close kin to rev-vdW-DF2, so their agreement shows little. RPBE has no dispersion, so it binds large fragments too weakly, to the slab and to each other. A star marks what is adsorbed. Energies are electronic, with no zero-point energy unless they say so. PET-MAD ran with D3 dispersion. The slab is Al56Ni56, with its lowest 56 atoms held, in a cell of 1.64 nm² by 27.5 Å, with a dipole correction. Its k-mesh is 2×2 shifted for structures and 3×3 for energies, which are extrapolated from a Gaussian smearing of 0.2 eV. Each energy had a search for lower electronic states. rev-vdW-DF2's also tested for a magnet, and the other methods have spin only where it found one. In a bond or a structure the slab's atoms are marked (s) and the layer's (l), and z is from the slab's highest atom under the layer alone. Atoms count as bonded within 1.22 times the sum of their covalent radii plus 0.1 Å, and hollows of different stacking aren't told apart. Wavenumbers are with the slab held still, so by the reduced mass the stretch of a bond to one of its atoms is too low, by up to about half where that atom is much the lighter. The layer is held still too, so the stretch of a heavy atom's bond to one of its light atoms can be several times too low. The layer's copies are spectators, and whatever the equation names is added to them. Every structure has that same count, which stay whole on the slab but are arranged anew, and its energy is taken against the layer alone, as its own search arranged it, which needn't be the lowest way. What is added can squeeze the spectators into the rest of a small cell, which can cost more than on a wide face at this coverage. Only a metal atom that is added, bare or in a complex, may bond to spectators, and not if one of its ligands is their like. Any other bond to one counts as another species, and so as another step. Whether such a layer would form, or last at a process's temperature, isn't tested here. Each reactant and product is at its lowest found, in a cell of its own with the whole layer. But Al(CH3)3* was sought by landing the free molecule, so a lower form may lie behind a barrier. A path may pass through such a form, and the values still count from the given one.", "the_layer_alone_in_rev-vdW-DF2": {"copies_by_their_bonds": {"N to 1 Al; O to 1 Al and 1 Ni": 2, "N to 1 Al; O to 1 Al": 1, "O to 2 Al": 1}}, "search": "The learned potential PET-MAD began 18 scans and 40 guesses with the bonds half made, tried tops in 64 further arrangements of the spectators, and refined the lowest. DFT tried 3 of its lowest paths, and a lower one may exist. Moves between sites, of the spectators too, are taken to be faster than the step.", "known_errors": ["Against 15 barriers of small molecules on Ru, Rh, Ir and NiAl, derived from measurements (three are those of functionals that match molecular beams, one of them RPBE), the mean absolute error was 0.41 eV (46% of the mean size) in rev-vdW-DF2, 0.50 (55%) in r²SCAN+rVV10, 0.35 (39%) in optB88-vdW and 0.16 (18%) in RPBE. On average rev-vdW-DF2 put the 7 from the gas 0.56 eV (77%) too low, the 5 splittings on the surface 0.29 eV (31%) too low and the 3 recombinations 0.28 eV (22%) too high. In rev-vdW-DF2, 29 differences between them of over 0.2 eV (0.87 on average) were 58% off, and 86% had the right sign. So rev-vdW-DF2 missed our pass mark (0.2 eV and 25%, with differences under 50% off and 85% right in sign). RPBE met it. Trends between faces are barely tested. No measured case had a halogen, a precursor or a large ligand, or was on Mo or a silicide.", "In all 26 whole reactions that were checked against tabulated enthalpies (of metal halides, carbonyls and RuO₄), all four methods put the way from the gaseous precursor to the film too far uphill, by a mean 1.6 to 1.9 eV a molecule (47% to 57% of the mean size). Their spread doesn't show this error, and how it's shared among the steps is unknown.", "That check is of clean faces. Among spectators only two values were checked, water's binding among O on Ru and CO's barrier to burning among O on Rh (with 0.44 of a layer, against the measured 0.5), and the mean absolute error was 0.18 eV (20% of the mean size) in rev-vdW-DF2, 0.33 (37%) in r²SCAN+rVV10, 0.18 (21%) in optB88-vdW and 0.27 (30%) in RPBE. These are too few for a pass.", "A lower arrangement may exist. A fragment that is no step's reactant has seldom had such a start.", "Of 161 random states and tops on covered faces, a search twice as long from another seed found one lower by over 0.1 eV for 29 (18%), by 1.12 eV at most, and only a higher one for 25. It found one for 1 of the 2 that had none.", "In 14 random cases with no spin in the narrower cells, VASP's r²SCAN+rVV10 gave the saddles' heights over their two ends within 0.008 eV of this program's on average (1.0% of their mean size), and 0.04 eV at worst."], "outcome": "The top is a saddle that was converged on DFT's forces, with a negative curvature along its mode. DFT relaxations from its two sides gave the structures before and after it. Those could stop at 0.05 eV/Å, so either may be a shelf and no true minimum.", "top_above_the_reactants_eV": {"covered": {"rev-vdW-DF2": 0.26, "r²SCAN+rVV10": 0.08, "optB88-vdW": 0.29, "RPBE": 1.0, "range": "0.92 eV, 226% of their mean size (0.21 eV without RPBE)"}, "clean": {"rev-vdW-DF2": 0.13, "r²SCAN+rVV10": 0.06, "optB88-vdW": 0.21, "RPBE": 0.19}}, "top_above_the_free_molecule_eV": {"covered": {"rev-vdW-DF2": -0.14, "r²SCAN+rVV10": -0.35, "optB88-vdW": -0.27, "RPBE": 1.27, "range": "1.62 eV, 319% of their mean size (0.21 eV without RPBE)", "signs": "differ, but only by RPBE's"}, "clean": {"rev-vdW-DF2": -0.78, "r²SCAN+rVV10": -1.02, "optB88-vdW": -0.73, "RPBE": 0.24}}, "top_above_the_products_eV": {"covered": {"rev-vdW-DF2": 0.57, "r²SCAN+rVV10": 0.77, "optB88-vdW": 0.46, "RPBE": 0.97, "range": "0.51 eV, 74% of their mean size (0.31 eV without RPBE)"}, "clean": {"rev-vdW-DF2": 0.24, "r²SCAN+rVV10": 0.33, "optB88-vdW": 0.2, "RPBE": 0.27}}, "reaction_energy_eV": {"covered": {"rev-vdW-DF2": -0.31, "r²SCAN+rVV10": -0.69, "optB88-vdW": -0.18, "RPBE": 0.03, "range": "0.72 eV, 238% of their mean size (0.51 eV without RPBE)", "signs": "too near zero to tell"}, "clean": {"rev-vdW-DF2": -0.11, "r²SCAN+rVV10": -0.26, "optB88-vdW": 0.0, "RPBE": -0.08}}, "rise_of_the_top_from_the_clean_face_eV": {"rev-vdW-DF2": 0.65, "r²SCAN+rVV10": 0.67, "optB88-vdW": 0.46, "RPBE": 1.04, "range": "0.58 eV, 82% of their mean size (0.21 eV without RPBE)", "signs": "agree"}, "rates": {"about": "By transition-state theory, at kT/h over the highest in free energy of the top and the two sides, with no tunnelling, diffusion or count of equivalent paths. Where two fragments meet, a constant is per site, and is to be multiplied by both coverages. The adsorbate's atoms vibrate harmonically on a rigid slab, with imaginary modes and those under 50 cm⁻¹ raised to that, which understates the entropy of what is loosely bound. They leave out the layer's own vibrations and the entropy of its arrangements.", "°C": [200, 300, 400], "forward": {"rev-vdW-DF2_zero_point_change_to_the_top_eV": 0.02, "rev-vdW-DF2_prefactor_over_the_top_at_300_°C_per_s": "5.6e+09", "log10_rate_constant_per_s": {"rev-vdW-DF2": [6.9, 7.3, 7.6], "r²SCAN+rVV10": [8.7, 8.9, 9.0], "optB88-vdW": [6.5, 7.0, 7.4], "RPBE": [-1.1, 0.8, 2.1], "range": [9.8, 8.1, 6.9], "range_without_RPBE": [2.2, 1.9, 1.6]}}, "backward": {"rev-vdW-DF2_zero_point_change_to_the_top_eV": 0.01, "rev-vdW-DF2_prefactor_over_the_top_at_300_°C_per_s": "1.1e+13", "log10_rate_constant_per_s": {"rev-vdW-DF2": [6.9, 8.0, 8.8], "r²SCAN+rVV10": [4.7, 6.2, 7.2], "optB88-vdW": [8.0, 8.9, 9.6], "RPBE": [2.5, 4.4, 5.7], "range": [5.5, 4.5, 3.9], "range_without_RPBE": [3.3, 2.7, 2.4]}}, "from_the_gas": {"about": "Of an ideal gas that is trapped at every collision, and then either leaves or takes this step, on 15 sites a nm². It assumes a free way to where the path begins, which may be a ready hole in the layer, so the real chance may be orders of magnitude lower.", "collisions_per_site_and_s_at_10_Pa": [9500.0, 8600.0, 8000.0], "log10_chance_per_collision_if_the_way_in_is_free": {"rev-vdW-DF2": [-6.0, -6.1, -6.1], "r²SCAN+rVV10": [-3.7, -4.2, -4.5], "optB88-vdW": [-4.6, -4.9, -5.1], "RPBE": [-21.0, -18.5, -16.7], "range": [17.3, 14.3, 12.2], "range_without_RPBE": [2.3, 1.9, 1.6]}}}, "in_rev-vdW-DF2": {"apart": {"Al(CH3)3*": "it lies clear of the slab", "Al(CH3)2*": "Al to 2 Al and 1 Ni; Al to a spectator's O", "CH3*": "C to 1 Al and 2 Ni"}, "along_the_path": {"before": {"eV_against_the_top_on_the_structures_mesh": -0.07, "parting_Al1–C10_Å": 2.22, "bonded": "Al to 1 Al and 1 Ni; C to 1 Al"}, "top": {"eV_against_the_top_on_the_structures_mesh": 0.0, "parting_Al1–C10_Å": 2.9, "bonded": "Al to 1 Al and 1 Ni; C to 1 Al"}, "after": {"eV_against_the_top_on_the_structures_mesh": -0.15, "parting_Al1–C10_Å": 3.63, "bonded": "Al to 2 Al and 1 Ni; C to 1 Al and 2 Ni"}}, "at_the_top": {"bonds_to_the_slab_Å": {"Al1–Ni(s)": [2.36], "Al1–Al(s)": [2.97], "C10–Al(s)": [2.05]}, "own_bonds_Å": {"Al1–C2": 1.99, "Al1–C6": 2.0}, "bader_charge_e": -0.16, "bader_charges_e": {"Al1": 2.03, "C2": -0.71, "C6": -0.66, "C10": -0.69}, "work_function_eV": {"the_layer_alone": 2.76, "with_it": 3.18}, "wavenumbers_cm-1": "28 79 89 141 169 179 202 209 240 263 284 297 427 547 552 564 574 577 621 642 695 1139 1144 1145 1340 1371 1392 1398 1407 1410 2884 2904 2916 2959 2983 2984 3030 3050 3062", "to_the_nearest_spectators_Å": ["H8–H(l) 2.02", "H12–H(l) 2.05", "H13–H(l) 2.06"], "structure_Å": "Al1 0.00 0.00 1.70; C2 -1.75 -0.07 2.64; H3 -2.25 -1.02 2.40; H4 -1.66 0.03 3.74; H5 -2.43 0.72 2.29; C6 1.39 0.02 3.13; H7 1.20 0.87 3.81; H8 2.44 0.05 2.82; H9 1.25 -0.90 3.73; C10 0.80 -2.78 1.53; H11 0.72 -3.89 1.56; H12 1.79 -2.53 1.92; H13 0.02 -2.43 2.22; Al(s) 0.47 -2.08 -0.37; Ni(s) 0.40 0.40 -0.59; H(l) 4.07 1.17 2.42; H(l) 3.68 -3.21 2.33; H(l) -1.30 -2.23 3.80"}}, "notes": ["Al(CH3)3* is bound differently on the clean face (Al to 2 Al and 2 Ni; C to 1 Al), so the two faces' values are of unlike states.", "Some of the clean face's values are from a cell of another width.", "In RPBE the reactant lies above the free molecule at this structure, so barriers and rates from that state mean little there."], "doubts": ["The barrier to getting through the layer from the gas has no estimate here, and may be what limits this step.", "Some of these results are doubtful; see the notes after them."], "notes_on_the_results": {"doubts": ["On a rigid slab the saddle has no imaginary mode, so its lowest one is left out of the rates."]}, "run_times": ["a search for a fragment's layers with the learned potential PET-MAD (283 atoms): 6,608 s on 16 vCPUs (AMD EPYC).", "anneals by molecular dynamics, and relaxations with a learned potential, and not DFT (188 atoms): 114 s on one shared H100.", "relaxations with a learned potential, and not DFT (188 atoms): 2 s on one shared H100.", "rev-vdW-DF2 relaxation of a slab in our DFT code, 5 runs (188 atoms): 220 to 839 s each on 16 vCPUs (AMD EPYC).", "rev-vdW-DF2 single point on a slab in our DFT code, with a search for lower electronic states, 2 runs (188 atoms): 56 to 491 s each on 16 vCPUs (AMD EPYC).", "a search for a fragment's poses with the learned potential PET-MAD (125 atoms): 1,481 s on 16 vCPUs (Intel Xeon).", "a search for a step's saddles with the learned potential PET-MAD, 2 runs (125 to 201 atoms): 1,194 to 4,484 s each on 16 vCPUs (AMD EPYC).", "a search for a fragment's poses among spectators with the learned potential PET-MAD (201 atoms): 3,316 s on 16 vCPUs (AMD EPYC).", "rev-vdW-DF2 search for a saddle and its ends in our DFT code, with the learned potential PET-MAD choosing the steps (201 atoms): 13,172 s on 16 vCPUs (Intel Xeon).", "r²SCAN+rVV10 single point on a slab in our DFT code, with a search for lower electronic states (188 atoms): 586 s on 16 vCPUs (AMD EPYC).", "optB88-vdW single point on a slab in our DFT code, with a search for lower electronic states (188 atoms): 96 s on 16 vCPUs (AMD EPYC).", "RPBE single point on a slab in our DFT code, with a search for lower electronic states (188 atoms): 74 s on 16 vCPUs (AMD EPYC).", "rev-vdW-DF2 single point on a slab in our DFT code, with a search for lower electronic states (201 atoms): 414 s on 32 vCPUs (AMD EPYC).", "r²SCAN+rVV10 single point on a slab in our DFT code, with a search for lower electronic states (201 atoms): 315 s on 32 vCPUs (Intel Xeon).", "optB88-vdW single point on a slab in our DFT code, with a search for lower electronic states (201 atoms): 57 s on 32 vCPUs (AMD EPYC).", "RPBE single point on a slab in our DFT code, with a search for lower electronic states (201 atoms): 75 s on 32 vCPUs (AMD EPYC).", "rev-vdW-DF2 force constants of an adsorbate by finite differences in our DFT code, 3 runs (201 atoms): 765 to 946 s each on 16 vCPUs (AMD EPYC)."]}